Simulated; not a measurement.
{"formula": "VRu6Ga5", "space_group": "Immm", "property": "relaxed structure and formation energy", "method": {"name": "r²SCAN", "program": "dft", "known_error": "On alloys and other crystals with few anions or none in our tests, it missed measured formation enthalpies by 0.05 eV per atom and volumes by 1.5% on average. Its competing phases and elements may have used any of our builds. Put on one zero, their energies agreed within 0.13 meV per atom in nine of ten, but about one magnetic run in fifty ended in another state."}, "notes": ["A learned potential took the relaxation's first steps, and DFT finished it. No distortion of lower symmetry was looked for, except any that an order of spins or orbitals brings, so the crystal may be unstable against one.", "The hull is built from a list of measured and predicted phases of these elements, in the same method. Most of those were relaxed by a learned potential and then loosely by DFT, which in a few left the potential's cell as it was.", "In our tests the cohesive energies of 22 transition metals missed by 0.4 eV per atom on average, and a compound carries its elements' errors in proportion.", "The states at the Fermi level are averaged over about 0.1 eV.", "A label such as Ru1 counts that element's sites, in the structure's order.", "The formation energy is relative to bcc V, hcp Ru and α-Ga.", "Our list of phases has no other structure of this formula, so none was compared."], "values": {"formation_energy_eV_per_atom": -0.415, "energy_above_hull_meV_per_atom": 0, "cohesive_energy_eV_per_atom": 5.14, "band_gap_eV": 0.0, "states_at_fermi_level_per_eV_per_atom": 0.64, "unenhanced_sommerfeld_coefficient_mJ_per_K2_per_mol_of_atoms": 1.52, "density_g_per_cm3": 10.37, "volume_Å3_per_atom": 13.42, "magnetic_order": "none", "dimensions_of_bonding": 3, "is_polar": false, "nearest_neighbours_Å": {"Ru–Ga": 2.55, "V–Ru": 2.59}, "neighbours": {"V": "8 Ru (4 at 2.59 and 4 at 2.60 Å) and 6 Ga (4 at 2.95 and 2 at 2.99 Å)", "Ru1": "6 Ga (2 at 2.55, 2 at 2.59 and 2 at 2.60 Å), 2 V at 2.60 Å and 6 Ru (1 at 2.97, 4 at 2.99 and 1 at 3.02 Å)", "Ru2": "7 Ga at 2.58 to 2.64 Å, 1 V at 2.59 Å and 6 Ru at 2.98 to 3.01 Å", "Ga1": "8 Ru at 2.59 Å, 2 V at 2.99 Å and 4 Ga at 3.01 Å", "Ga2": "8 Ru (2 at 2.58, 4 at 2.59 and 2 at 2.60 Å) and 6 Ga (2 at 3.00, 2 at 3.01 and 2 at 3.03 Å)", "Ga3": "8 Ru (2 at 2.55, 4 at 2.60 and 2 at 2.64 Å), 2 V at 2.95 Å and 4 Ga (2 at 3.00 and 2 at 3.03 Å)"}, "lowest_mixture_of_other_formulas": [{"formula": "VRu4Ga3", "space_group": "I4/mmm", "share_of_atoms": 0.667, "formation_energy_eV_per_atom": -0.449, "structure_is_from": "Alexandria"}, {"formula": "RuGa2", "space_group": "Fddd", "share_of_atoms": 0.25, "formation_energy_eV_per_atom": -0.439, "structure_is_from": "the Materials Project"}, {"formula": "Ru", "share_of_atoms": 0.083}], "energy_above_that_mixture_meV_per_atom": -7}, "structure": {"cell": {"a": 4.237, "b": 5.989, "c": 12.694}, "sites": [["V", "2a", 0, 0, 0], ["Ru", "4h", 0, 0.2477, 0.5], ["Ru", "8l", 0, 0.251, 0.1665], ["Ga", "2d", 0.5, 0, 0.5], ["Ga", "4i", 0, 0, 0.3319], ["Ga", "4j", 0.5, 0, 0.1617]], "relaxed_in": "r²SCAN", "before_relaxation": {"source": "a calculated one from the Alexandria database", "space_group": "Immm", "cell": {"a": 4.28, "b": 6.049, "c": 12.819}, "sites": [["V", "2a", 0, 0, 0], ["Ru", "4h", 0, 0.2474, 0.5], ["Ru", "8l", 0, 0.2515, 0.1666], ["Ga", "2d", 0.5, 0, 0.5], ["Ga", "4i", 0, 0, 0.3319], ["Ga", "4j", 0.5, 0, 0.1612]]}}, "notes_on_the_results": {"notes": ["The relaxed crystal is itself among the listed phases, one from Alexandria.", "No lower state came from starting with parallel or opposed spins."]}, "run_times": {"relaxation_and_ground_state": ["The learned potential PET-OMat, first guess at the structure, which DFT may not use (12 atoms): 9 s on 4 vCPUs (AMD EPYC).", "r²SCAN single point, 10 runs (12 atoms): from 11 s (243 k-points, light settings) to 36 s (243 k-points, spin-polarised, light settings) on 4 vCPUs (AMD EPYC), summing to 4.2 min.", "r²SCAN single point, 2 runs (24 atoms, 160 k-points, spin-polarised, light settings): 23 to 24 s each on 16 vCPUs (AMD EPYC).", "r²SCAN relaxation (12 atoms, 240 k-points, 6 steps): 12 s on 16 vCPUs (AMD EPYC).", "r²SCAN single point with band energies (12 atoms, 243 k-points, bands at 233 k-points): 13 s on 16 vCPUs (AMD EPYC).", "Together these used 37 vCPU-minutes."]}}